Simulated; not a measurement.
{"formula": "Ba6TeS4", "space_group": "Cmcm", "property": "phonon spectrum", "method": {"name": "harmonic phonons by finite displacements in r²SCAN+rVV10", "program": "The DFT code for the forces and phonopy 4.13 for the interpolation, with our own scripts for the force constants and sums", "known_error": "In our tests on crystals that r²SCAN makes magnetic metals, the highest optical frequency at Γ, without any longitudinal shift, was typically 4% from the measured one and at worst 19% (12 crystals), but it gave a stable ferromagnet (hcp Co) a large imaginary mode in two programs."}, "notes": ["The force constants are from frozen waves at 6 distinct wavevectors, on a superlattice that is at least 9 Å across. The softest waves were calculated again with more k-points.", "The electrons are smeared by 0.15 eV, which weakens any anomaly that comes from the Fermi surface.", "On a superlattice under 10 Å across the displacements may be off by 5% or more, since it has few of the long waves on which they rest.", "The sums over the modes are given whether or not the crystal survives to each temperature, and leave out anharmonicity, thermal expansion, the electrons' part and the spins' part.", "The k-points can move a metal's low modes far: in our tests a denser mesh raised one by half in one metal, and made a large imaginary one real in another.", "The spectrum is that of this magnetic state, and weak moments that the real metal lacks could hide an instability.", "An instability that the Fermi surface causes between the calculated wavevectors could be missed, as could a weak one to a uniform strain.", "The Debye temperature is that of a Debye spectrum with the same mean frequency, and can lie far from the usual one, which rests on the sound waves.", "The dispersion's lines are in the reciprocal axes of the conventional cell, and run from Γ up to the wave that doubles the primitive cell. A point with * is interpolated, which is least sure for the lowest branches, and can make a real mode imaginary. On a superlattice under 10 Å across, a low mode with * can be off by half or more, as one was in our test of HfVGe.", "Wavevectors q are in the reciprocal axes of the conventional cell. After ≡ comes the shortest equivalent one.", "The values leave out spin–orbit coupling.", "The remaining notes are on the crystal's structure and ground state.", "r²SCAN+rVV10 can give a metal moments that are too large, or that the real one lacks, and can choose the wrong order."], "caution": "Some of these results are doubtful; see the notes after them.", "structure": {"cell": {"a": 4.584, "b": 14.912, "c": 23.116}, "sites": [["Ba", "4a", 0, 0, 0], ["Ba", "4c", 0, 0.1648, 0.25], ["Ba", "8f", 0, 0.2733, 0.5808], ["Ba", "8f", 0, 0.4606, 0.1589], ["Te", "4c", 0, 0.8418, 0.25], ["S", "8f", 0, 0.0929, 0.1236], ["S", "8f", 0, 0.3623, 0.0416]], "relaxed_in": "r²SCAN+rVV10", "starting_structure": "a calculated one from the Alexandria database"}, "values": {"has_imaginary_modes": false, "highest_frequency_cm-1": 219, "optical_frequencies_at_gamma_cm-1": [18, 29, 30, 33, 36, 40, 52, 55, 56, 56, 63, 69, 70, 72, 72, 75, 76, 78, 78, 78, 79, 80, 80, 81, 82, 85, 87, 89, 90, 98, 98, 98, 105, 106, 106, 108, 112, 118, 120, 172, 172, 172, 173, 173, 174, 179, 181, 183, 184, 184, 184, 187, 188, 188, 193, 198, 199, 204, 204, 204, 213, 219, 219], "frequencies_at_zone_boundary_cm-1": {"q = (0, 0, 1/2)": [11, 11, 15, 15, 24, 24, 37, 37, 42, 42, 55, 55, 63, 63, 68, 68, 74, 74, 75, 75, 78, 78, 79, 79, 80, 80, 81, 81, 86, 86, 90, 90, 98, 98, 100, 100, 106, 106, 110, 110, 119, 119, 172, 172, 172, 172, 173, 173, 179, 179, 183, 183, 184, 184, 188, 188, 190, 190, 198, 198, 204, 204, 210, 210, 219, 219], "q = (1, 0, 0) ≡ (0, 1, 0)": [30, 35, 36, 37, 44, 45, 47, 49, 51, 54, 54, 56, 58, 60, 65, 65, 65, 65, 67, 68, 69, 72, 73, 75, 76, 77, 78, 82, 84, 85, 90, 94, 98, 98, 99, 100, 100, 102, 107, 108, 118, 121, 169, 169, 171, 171, 174, 174, 178, 179, 183, 183, 183, 184, 188, 188, 191, 191, 192, 198, 202, 205, 213, 213, 214, 217], "q = (1, 0, 1/2) ≡ (0, 1, 1/2)": [32, 32, 39, 39, 43, 43, 50, 50, 52, 52, 54, 54, 57, 57, 64, 64, 65, 65, 68, 68, 71, 71, 74, 74, 78, 78, 80, 80, 82, 82, 94, 94, 98, 98, 100, 100, 100, 100, 108, 108, 120, 120, 169, 169, 171, 171, 174, 174, 179, 179, 183, 183, 184, 184, 188, 188, 191, 191, 195, 195, 204, 204, 213, 213, 215, 215], "q = (1/2, 1/2, 0)": [49, 49, 54, 54, 60, 62, 62, 63, 65, 67, 71, 72, 73, 74, 74, 76, 76, 77, 78, 78, 80, 82, 82, 82, 84, 85, 87, 87, 91, 96, 96, 99, 99, 100, 104, 106, 106, 107, 110, 114, 120, 121, 171, 172, 173, 173, 175, 175, 178, 179, 182, 184, 186, 188, 190, 191, 191, 196, 199, 204, 204, 206, 207, 208, 215, 218], "q = (1/2, 1/2, 1/2)": [49, 49, 54, 54, 60, 60, 63, 63, 69, 69, 71, 71, 73, 73, 74, 74, 76, 76, 78, 78, 79, 79, 83, 83, 85, 85, 87, 87, 94, 94, 97, 97, 99, 99, 105, 105, 106, 106, 113, 113, 120, 120, 172, 172, 173, 173, 175, 175, 178, 178, 183, 183, 187, 187, 190, 190, 193, 193, 201, 201, 206, 206, 207, 207, 217, 217]}, "dispersion_cm-1": {"(ζ, 0, 0)": {"ζ = 0": [0, 0, 0, 18, 29, 30, 33, 36, 40, 52, 55, 56, 56, 63, 69, 70, 72, 72, 75, 76, 78, 78, 79, 79, 80, 80, 81, 82, 85, 87, 89, 91, 98, 98, 98, 105, 106, 106, 107, 112, 118, 120, 172, 172, 172, 173, 173, 174, 179, 181, 183, 184, 184, 184, 187, 188, 188, 193, 198, 199, 203, 204, 204, 213, 219, 219], "ζ = 1/2*": [49, 49, 53, 56, 61, 61, 62, 62, 65, 66, 68, 71, 72, 74, 75, 76, 77, 78, 79, 79, 80, 81, 81, 83, 83, 86, 88, 89, 91, 92, 97, 98, 99, 100, 101, 104, 109, 110, 113, 117, 117, 118, 172, 172, 172, 173, 175, 176, 178, 180, 182, 184, 185, 187, 189, 191, 191, 196, 197, 202, 203, 204, 212, 212, 213, 216], "ζ = 1": [30, 35, 36, 37, 44, 45, 47, 49, 51, 54, 54, 56, 58, 60, 65, 65, 65, 65, 67, 68, 69, 72, 73, 75, 76, 77, 78, 82, 84, 85, 90, 94, 98, 98, 99, 100, 100, 102, 107, 108, 118, 121, 169, 169, 171, 171, 174, 174, 178, 179, 183, 183, 183, 184, 188, 188, 191, 191, 192, 198, 202, 205, 213, 213, 214, 217]}, "(0, ζ, 0)": {"ζ = 0": [0, 0, 0, 18, 29, 30, 33, 36, 40, 52, 55, 56, 56, 63, 69, 70, 72, 72, 75, 76, 78, 78, 79, 79, 80, 80, 81, 82, 85, 87, 89, 91, 98, 98, 98, 105, 106, 106, 107, 112, 118, 120, 172, 172, 172, 173, 173, 174, 179, 181, 183, 184, 184, 184, 187, 188, 188, 193, 198, 199, 203, 204, 204, 213, 219, 219], "ζ = 1/2*": [17, 24, 28, 29, 34, 38, 38, 40, 44, 53, 56, 57, 57, 64, 65, 66, 67, 69, 70, 72, 73, 73, 73, 75, 78, 80, 80, 85, 89, 91, 91, 94, 99, 99, 100, 100, 102, 104, 109, 112, 115, 118, 171, 171, 172, 172, 174, 174, 179, 180, 183, 183, 183, 184, 187, 187, 189, 193, 195, 198, 203, 204, 211, 214, 215, 217], "ζ = 1": [30, 35, 36, 37, 44, 45, 47, 49, 51, 54, 54, 56, 58, 60, 65, 65, 65, 65, 67, 68, 69, 72, 73, 75, 76, 77, 78, 82, 84, 85, 90, 94, 98, 98, 99, 100, 100, 102, 107, 108, 118, 121, 169, 169, 171, 171, 174, 174, 178, 179, 183, 183, 183, 184, 188, 188, 191, 191, 192, 198, 202, 205, 213, 213, 214, 217]}, "(0, 0, ζ)": {"ζ = 0": [0, 0, 0, 18, 29, 30, 33, 36, 40, 52, 55, 56, 56, 63, 69, 70, 72, 72, 75, 76, 78, 78, 79, 79, 80, 80, 81, 82, 85, 87, 89, 91, 98, 98, 98, 105, 106, 106, 107, 112, 118, 120, 172, 172, 172, 173, 173, 174, 179, 181, 183, 184, 184, 184, 187, 188, 188, 193, 198, 199, 203, 204, 204, 213, 219, 219], "ζ = 1/4*": [6, 8, 12, 15, 22, 33, 34, 36, 40, 48, 55, 55, 59, 65, 67, 71, 72, 73, 75, 76, 77, 78, 79, 79, 80, 80, 81, 81, 85, 87, 89, 90, 98, 98, 99, 103, 106, 107, 108, 111, 119, 120, 172, 172, 172, 172, 173, 173, 179, 180, 183, 183, 184, 184, 187, 188, 188, 192, 198, 199, 203, 204, 206, 212, 219, 219], "ζ = 1/2": [11, 11, 15, 15, 24, 24, 37, 37, 42, 42, 55, 55, 63, 63, 68, 68, 74, 74, 75, 75, 78, 78, 79, 79, 80, 80, 81, 81, 86, 86, 90, 90, 98, 98, 100, 100, 106, 106, 110, 110, 119, 119, 172, 172, 172, 172, 173, 173, 179, 179, 183, 183, 184, 184, 188, 188, 190, 190, 198, 198, 204, 204, 210, 210, 219, 219]}}, "density_of_states": {"bin_width_cm-1": 20, "percent_of_modes": [0, 3, 10, 21, 18, 12, 0, 0, 11, 16, 9]}, "mean_frequency_cm-1": 118, "mean_frequency_by_element_cm-1": {"Ba": 84, "Te": 74, "S": 181}, "debye_temperature_of_the_mean_frequency_K": 227, "widest_gap_cm-1": 48, "branch_groups": [{"branches": 42, "range_cm-1": [0, 121], "kinetic_energy_percent": {"Ba": 82, "Te": 14}}, {"branches": 24, "range_cm-1": [169, 219], "kinetic_energy_percent": {"S": 93}}], "zero_point_energy_meV_per_atom": 22.0, "vibrational_free_energy_meV_per_atom": {"50 K": 21, "100 K": 14, "200 K": -13, "298 K": -52, "600 K": -215, "1000 K": -491}, "vibrational_entropy_J_per_K_mol_atoms": {"50 K": 7.2, "100 K": 18.1, "200 K": 33.1, "298 K": 42.5, "600 K": 59.7, "1000 K": 72.3}, "isochoric_heat_capacity_J_per_K_mol_atoms": {"50 K": 11.8, "100 K": 19.3, "200 K": 23.2, "298 K": 24.1, "600 K": 24.7, "1000 K": 24.9}, "isochoric_specific_heat_at_298_K_J_per_g_K": 0.246, "mean_on_site_force_constant_N_per_m": {"Ba": 65, "Te": 47, "S": 64}, "rms_displacement_along_one_axis_at_298_K_Å": {"Ba": 0.111, "Te": 0.13, "S": 0.111}, "rms_displacement_along_one_axis_at_0_K_Å": {"Ba": 0.041, "Te": 0.046, "S": 0.057}, "rms_displacement_by_axis_at_298_K_Å": {"Ba": {"a": 0.104, "b": 0.113, "c": 0.115}, "Te": {"a": 0.102, "b": 0.127, "c": 0.156}, "S": {"a": 0.105, "b": 0.113, "c": 0.115}}}, "ground_state": {"method": "r²SCAN+rVV10", "program": "dft", "energy_above_hull_meV_per_atom": 39, "magnetic_order": "ferromagnetic", "kind_of_order_is_decided_in_this_method": false}, "notes_on_the_results": {"notes": ["Those differ slightly, which adds to the error of any difference between the runs, and can by itself fail a check.", "The zone's boundary is listed only where a wave doubles the cell. The softest mode there has 76% of its kinetic energy on Ba, 12% on S and 12% on Te, and moves the atoms mostly along b.", "The forces are those of its calculated ferromagnetic order at 0 K.", "The remaining notes are on the crystal's structure and ground state.", "The magnetic order is undecided, since a rougher run with opposed spins, which are slight within the atomic spheres, ended near or below parallel spins and wasn't followed up."]}, "run_times": {"this_property": ["r²SCAN+rVV10 single point, 97 runs (spin-polarised): from 50 s (22 atoms, 96 k-points) to 4.8 min (44 atoms, 48 k-points) on 16 vCPUs, summing to 4.9 h.", "r²SCAN+rVV10 single point, 12 runs (44 atoms, 80 k-points, spin-polarised): 38 to 49 min each on 16 vCPUs, summing to 8.4 h.", "phonopy, phonon spectrum and thermal properties from given force constants (22 atoms): 2 s on 4 vCPUs (AMD EPYC).", "phonopy, phonon density of states from given force constants (22 atoms): 2 s on 4 vCPUs (AMD EPYC).", "phonopy, phonon dispersion from given force constants (22 atoms): 2 s on 4 vCPUs (AMD EPYC).", "Together these used 213 vCPU-hours."]}}